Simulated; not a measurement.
{"formula": "NiReF6", "space_group": "R-3", "property": "orbital make-up of the electronic states", "method": {"name": "r²SCAN+U (U = 2.4 eV on Ni), with Löwdin's projections of the states", "program": "our DFT code", "known_error": "In our tests on eleven compounds of Cr to Ni, VASP's U, which acts on other orbitals than our DFT code's, gave the d states 1 to 9 points more of the valence edge, in one made the lowest empty state another band's, and moved the d states' centre up by up to 0.4 eV and the anion's p down by up to 0.6 in the five where those were compared, while another choice of orbitals often changes a share by 10 to 60% of itself."}, "notes": ["Our DFT code projects the states on free atoms' orbitals, made orthogonal by Löwdin's method, and our own script averages over energy, so counts and shares are approximate.", "A shell's centre is the mean energy of the middle 80% of its filled states, over all its element's atoms, and its marks are the means around their 10% and 90% points. Its count includes its share of the bonds, so a formally empty shell has one too.", "What a shell has below the lowest energy that is counted, as in the 2s bands of N, O and F, is left out, so its count can be short.", "Energies are from the valence-band top, and states are counted down to −12 eV. A shell may have gaps between its marks, so its centre is a mean and needn't be a level. Weight in a distant band can pull a mark far out, and the centre too.", "The U lowers the filled states of the shell that it acts on and raises the empty ones, so these figures depend on its size.", "The shares of the highest filled and the lowest empty state are means over any states that are degenerate with them. Those within 0.3 eV can differ, since a flatter band nearby can outweigh that state.", "The rest of the states lies in shells that aren't named, such as most elements' outer s, or in no orbital, as between the atoms. Most metals' empty p shells aren't projected on, so their neighbours' counts and shares take in part of that weight.", "These states are calculated without spin–orbit coupling, which would split Re 5d.", "The remaining notes are on the crystal's structure and ground state.", "With spin–orbit coupling a gap in r²SCAN+U is usually too narrow, so it needn't be nearer the real one than the gap without.", "The magnetic orders were compared without spin–orbit coupling, which is strong on Re, and can change which is lowest.", "r²SCAN+U can choose the wrong magnetic order, or give one to a crystal that really has none."], "caution": "The crystal's structure or ground state is in some doubt; see the notes after the results.", "values": {"filled_shells": {"Ni 3d": {"electrons_per_atom": 8.1, "centre_eV": -3.62, "lower_mark_eV": -6.8, "upper_mark_eV": -2.5}, "Re 5d": {"electrons_per_atom": 4.3, "centre_eV": -3.41, "lower_mark_eV": -7.8, "upper_mark_eV": -0.1}, "F 2p": {"electrons_per_atom": 5.6, "centre_eV": -5.39, "lower_mark_eV": -7.5, "upper_mark_eV": -3.6}}, "shares_within_0.3_eV_of_the_valence_band_top_percent": {"Re 5d": 68, "F 2p": 28, "Ni 3d": 2, "the rest": 2}, "shares_within_0.3_eV_of_the_conduction_band_bottom_percent": {"Re 5d": 81, "F 2p": 16, "the rest": 2}, "shares_of_the_highest_filled_state_percent": {"Re 5d": 65, "F 2p": 31, "Ni 3d": 2, "the rest": 1}, "shares_of_the_lowest_empty_state_percent": {"Re 5d": 83, "F 2p": 13, "the rest": 4}, "other_spins_edge_below_the_valence_band_top_eV": 2.69, "other_spins_edge_above_the_conduction_band_bottom_eV": 0.36, "top_and_bottom_have_opposite_spins": true}, "structure": {"cell": {"a": 5.013, "c": 13.819}, "sites": [["Ni", "3a", 0, 0, 0], ["Re", "3b", 0, 0, 0.5], ["F", "18f", 0.0044, 0.3611, 0.2491]], "relaxed_in": "r²SCAN+U (U = 2.4 eV on Ni)", "starting_structure": "a calculated one, made by putting other elements into a structure from the Materials Project or the Crystallography Open Database and relaxing it with the learned potential PET-OMat"}, "ground_state": {"method": "r²SCAN+U", "program": "our DFT code", "energy_above_hull_meV_per_atom": 0, "magnetic_order": "ferrimagnetic"}, "notes_on_the_results": {"notes": ["The remaining notes are on the crystal's structure and ground state.", "The crystal has moments on Re, which has no U, and in our tests on such compounds the gap in r²SCAN+U was typically a third of HSE06's."]}, "run_times": {"this_property": ["Our DFT code, r²SCAN+U single point with density of states (8 atoms, 6×6×6 k-mesh, 14×14×14 k-mesh for the density of states, spin-polarised): 36 s on 16 vCPUs (Intel Xeon)."]}}